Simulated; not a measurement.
{"formula": "SrAu4Zn6", "space_group": "P-6m2", "property": "plasma frequency and Fermi velocity", "method": {"name": "r²SCAN", "program": "The DFT code and BoltzTraP2 26.3.1", "known_error": "In our tests on 28 metals, its plasma frequencies missed the measured ones by 13% in the median and were mostly too high, most of all in the magnets Fe and FeSn, at 1.7 and 2.6 times the measured."}, "notes": ["BoltzTraP2 interpolated the bands from 592 irreducible k-points. The sums over the Fermi surface are at 300 K, without spin–orbit coupling. The plasma frequency is Drude's, unscreened. All electrons are taken to have one mean free path λ, which isn't calculated. Correlations that make electrons heavier are left out."], "values": {"plasma_frequency_eV": 5.57, "rms_fermi_velocity_1e5_m_per_s": 7.44, "resistivity_times_mean_free_path_1e-16_ohm_m2": 12.7, "lowest_plasma_frequency_eV": 4.79, "highest_plasma_frequency_eV": 6.88, "resistivity_times_mean_free_path_along_best_axis_1e-16_ohm_m2": 9.53, "resistivity_times_mean_free_path_along_worst_axis_1e-16_ohm_m2": 15.1}, "structure": {"cell": {"a": 7.344, "c": 4.273}, "sites": [["Sr", "1a", 0, 0, 0], ["Au", "1c", "1/3", "2/3", 0], ["Au", "3k", 0.8008, 0.1992, 0.5], ["Zn", "3j", 0.5396, 0.4604, 0], ["Zn", "3k", 0.2075, 0.7925, 0.5]], "relaxed_in": "r²SCAN", "starting_structure": "a calculated one from the Open Quantum Materials Database"}, "ground_state": {"method": "r²SCAN", "program": "dft", "energy_above_hull_meV_per_atom": 18, "magnetic_order": "none"}, "notes_on_the_results": {"notes": ["The plasma frequency is 4.79 eV in the ab plane and 6.88 along c, with a root mean square of 5.57. On their own k-mesh, these sums have 0.39 states per eV and atom at the Fermi level.", "The resistivity times λ is 15.1 × 10⁻¹⁶ Ω m² in the ab plane and 9.53 along c, with a harmonic mean of 12.7."]}, "run_times": {"this_property": ["r²SCAN single point with band energies (11 atoms, 243 k-points, bands at 48 k-points): 27 s on 4 vCPUs (AMD EPYC).", "r²SCAN single point with band energies, 6 runs (11 atoms, 243 k-points): from 15 s (bands at 96 k-points) to 40 s (bands at 320 k-points) on 16 vCPUs (AMD EPYC), summing to 2.9 min.", "BoltzTraP2, band interpolation and Boltzmann transport, 4 runs (11 atoms, 7 bands): from 9 s (48 irreducible k-points) to 18 s (592 irreducible k-points) on 4 vCPUs (AMD EPYC), summing to 55 s.", "Together these used 52 vCPU-minutes."]}}